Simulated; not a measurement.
{"formula": "Mo2Ru5AlB2", "space_group": "P4/mbm", "property": "Mössbauer parameters", "of": {"nucleus": "99Ru"}, "method": {"name": "r²SCAN", "program": "dft", "known_error": "In our tests its isomer shifts missed 11 measured ones by 0.06 mm/s on average, of a range of 1.9."}, "notes": ["The parameters are for atoms at rest. Velocities are for the γ ray of 89.4 keV. The coupling is eQVzz, for the excited level's tabulated quadrupole moment Q of +231 mb (Stone, IAEA, INDC(NDS)-0833, 2021). A site's number counts its element's sites in the structure's order.", "The isomer shift is against Ru metal, from the density at the nucleus by a straight line that is fitted to the measured shifts of 11 sites. Four of those are complex ions, which we calculated in salts of our own choice. We haven't compared this nucleus's calculated couplings with measured ones.", "Where the asymmetry is near 1, the signs and Vzz's axis say little."], "caution": "Some of these results are doubtful; see the notes after them.", "structure": {"cell": {"a": 9.239, "c": 2.891}, "sites": [["Mo", "4g", 0.1786, 0.6786, 0], ["Ru", "2c", 0, 0.5, 0.5], ["Ru", "8j", 0.0675, 0.2156, 0.5], ["Al", "2a", 0, 0, 0], ["B", "4g", 0.375, 0.875, 0]], "relaxed_in": "r²SCAN", "starting_structure": "a calculated one from the Alexandria database"}, "values": {"sites": {"Ru1": {"isomer_shift_mm_per_s": -0.07, "quadrupole_coupling_mm_per_s": 0.18, "Vzz_1e21_V_per_m2": 2.31, "asymmetry": 0.98}, "Ru2": {"isomer_shift_mm_per_s": -0.19, "quadrupole_coupling_mm_per_s": 0.29, "Vzz_1e21_V_per_m2": 3.76, "asymmetry": 0.52, "Vzz_axis": "at right angles to c"}}, "mean_isomer_shift_mm_per_s": -0.17}, "ground_state": {"method": "r²SCAN", "program": "dft", "energy_above_hull_meV_per_atom": 0, "magnetic_order": "none"}, "notes_on_the_results": {"notes": ["At Ru1 the asymmetry is so near 1 that the quadrupole coupling and Vzz have no sign.", "By Löwdin's projections, Ru1's d orbitals hold 7.19 electrons, and dxy + dx²−y² − (dxz + dyz)/2 − dz² is +0.15, with z along the axis of Vzz; Ru2's d orbitals hold 7.31 electrons, and dxy + dx²−y² − (dxz + dyz)/2 − dz² is +0.02, with z along the axis of Vzz. These counts move charge from anions to cations, so they compare only between sites with like neighbours, and to about 0.03 electron. A positive imbalance makes Vzz more positive, but uneven p orbitals, which aren't counted, often outweigh it."]}, "run_times": {"this_property": ["r²SCAN single point with electric field gradients, 2 runs (20 atoms): 14 s (352 k-points) and 24 s (750 k-points) on 16 vCPUs (Intel Xeon).", "r²SCAN single point (20 atoms, 352 k-points): 22 s on 16 vCPUs (Intel Xeon).", "Together these used 16 vCPU-minutes."]}}